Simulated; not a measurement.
{"formula": "Ba3NiRuSbO9", "space_group": "P-3m1", "property": "relaxed structure and formation energy", "method": {"name": "r²SCAN+U (U = 2.4 eV on Ni)", "program": "dft", "known_error": "On oxides and halides with a U in our tests, it missed measured formation enthalpies by 0.03 eV per atom and volumes by 1% on average. Its competing phases and elements may have used any of our builds. Put on one zero, their energies agreed within 0.13 meV per atom in nine of ten, but about one magnetic run in fifty ended in another state."}, "notes": ["A learned potential took the relaxation's first steps, and DFT finished it. No distortion of lower symmetry was looked for, except any that an order of spins or orbitals brings, so the crystal may be unstable against one.", "The values with spin–orbit coupling rest on a further run, with no atom moved and the spins started along c. All the others leave it out.", "The hull is built from a list of measured and predicted phases of these elements, in the same method. Most of those were relaxed by a learned potential and then loosely by DFT, which in a few left the potential's cell as it was.", "The energies of the metals with a U, and of O₂, F₂ and Cl₂, each have a shift that is fitted to measured formation enthalpies.", "A label such as Ba1 counts that element's sites, in the structure's order.", "Our list of phases has no other structure of this formula, so none was compared.", "The relaxed crystal is itself among the listed phases, one from the Materials Project.", "Its gap is called direct or indirect in the zone of the magnetic cell, which is twice as large as the crystal's primitive cell and folds its bands.", "The magnetic orders were compared without spin–orbit coupling, which is strong on Ru, and can change which is lowest.", "r²SCAN+U can choose the wrong magnetic order, or give one to a crystal that really has none."], "caution": "Some of these results are doubtful; see the notes after them.", "values": {"formation_energy_eV_per_atom": -2.254, "energy_above_hull_meV_per_atom": 0, "band_gap_eV": 1.3, "gap_is_direct": false, "least_direct_gap_eV": 1.37, "density_g_per_cm3": 6.66, "volume_Å3_per_atom": 13.92, "magnetic_order": "antiferromagnetic", "kind_of_order_is_decided_in_this_method": true, "net_moment_μB_per_formula_unit": 0.0, "formation_energy_with_spin_orbit_eV_per_atom": -2.252, "band_gap_with_spin_orbit_eV": 1.29, "dimensions_of_bonding": 3, "is_polar": false, "nearest_neighbours_Å": {"Ru–O": 1.89, "Sb–O": 1.94, "Ni–O": 2.08, "Ba–O": 2.88}, "neighbours": {"Ba1 and Ba3": "12 O at 2.88 to 2.97 Å", "Ba2": "12 O (6 at 2.90, 3 at 2.96 and 3 at 3.02 Å) [BaO₁₂ cuboctahedron]", "Ni1 and Ni2": "6 O at 2.08 to 2.09 Å [NiO₆ octahedron]", "Ru": "6 O (3 at 1.89 and 3 at 2.05 Å) [RuO₆ octahedron, angles 79 to 96°]", "Sb": "6 O (3 at 1.94 and 3 at 2.06 Å) [SbO₆ octahedron, angles 79 to 96°]", "O1": "1 Ru at 1.89 Å, 1 Ni at 2.08 Å (Ru–O–Ni 177°) and 4 Ba (2 at 2.91, 1 at 2.96 and 1 at 2.97 Å)", "O2": "1 Sb at 1.94 Å, 1 Ni at 2.09 Å (Sb–O–Ni 175°) and 4 Ba (3 at 2.90 and 1 at 2.96 Å)", "O3": "1 Ru at 2.05 Å, 1 Sb at 2.06 Å (Ru–O–Sb 86°) and 4 Ba (1 at 2.88, 2 at 2.91 and 1 at 3.02 Å)"}, "shortest_distances_of_other_pairs_Å": {"Ru–Sb": 2.8, "Ba–Ru": 3.44, "Ba–Sb": 3.46, "Ba–Ni": 3.57, "Ni–Ru": 3.97}, "lowest_mixture_of_other_formulas": [{"formula": "Ba3NiRu2O9", "space_group": "P6_3/mmc", "share_of_atoms": 0.5, "formation_energy_eV_per_atom": -2.164, "structure_is_from": "the Materials Project"}, {"formula": "Ba3NiSb2O9", "space_group": "P6_3mc", "share_of_atoms": 0.5, "formation_energy_eV_per_atom": -2.343}], "energy_above_that_mixture_meV_per_atom": -1}, "structure": {"cell": {"a": 5.808, "c": 14.293}, "sites": [["Ba", "2c", 0, 0, 0.2498], ["Ba", "2d", "1/3", "2/3", 0.0865], ["Ba", "2d", "1/3", "2/3", 0.4081], ["Ni", "1a", 0, 0, 0], ["Ni", "1b", 0, 0, 0.5], ["Ru", "2d", "1/3", "2/3", 0.6485], ["Sb", "2d", "1/3", "2/3", 0.8445], ["O", "6i", 0.1711, 0.8289, 0.5812], ["O", "6i", 0.1686, 0.8314, 0.9146], ["O", "6i", 0.4827, 0.5173, 0.7464]], "relaxed_in": "r²SCAN+U (U = 2.4 eV on Ni)", "before_relaxation": {"source": "a calculated one from the Materials Project", "space_group": "P-3m1", "cell": {"a": 5.886, "c": 14.543}, "sites": [["Ba", "2c", 0, 0, 0.2493], ["Ba", "2d", "1/3", "2/3", 0.0856], ["Ba", "2d", "1/3", "2/3", 0.4095], ["Ni", "1a", 0, 0, 0], ["Ni", "1b", 0, 0, 0.5], ["Ru", "2d", "1/3", "2/3", 0.6493], ["Sb", "2d", "1/3", "2/3", 0.8436], ["O", "6i", 0.171, 0.829, 0.5807], ["O", "6i", 0.1706, 0.8294, 0.9133], ["O", "6i", 0.4826, 0.5174, 0.7469]]}}, "notes_on_the_results": {"notes": ["Through its 12 O, Ba1 shares faces with 6 Ba, 2 Ni, 3 Ru and 3 Sb, and corners with 12 Ba. Through its 12 O, Ba2 shares faces with 7 Ba, 3 Ni and 4 Sb, and corners with 9 Ba and 3 Ru. Through its 12 O, Ba3 shares faces with 7 Ba, 3 Ni and 4 Ru, and corners with 9 Ba and 3 Sb. Through its 6 O, Ni1 shares faces with 8 Ba, and corners with 6 Sb. Through its 6 O, Ni2 shares faces with 8 Ba, and corners with 6 Ru. Through its 6 O, Ru shares faces with 7 Ba and 1 Sb, and corners with 3 Ba and 3 Ni. Through its 6 O, Sb shares faces with 7 Ba and 1 Ru, and corners with 3 Ba and 3 Ni.", "The formation energy is relative to bcc Ba, Ni's fitted energy, hcp Ru, rhombohedral Sb and O₂'s fitted energy.", "In its magnetic order, a distortion shifts atoms by up to 0.09 Å, which is averaged out in the structure that is given.", "Occupations of the d shells' natural orbitals, out of 1 for each spin, with U = 2.4 eV on Ni: Ni1, majority 1.00 × 3, 0.99 × 2 and minority 1.00 × 3, 0.12 × 2; Ni2, majority 1.00 × 3, 0.99, 0.98 and minority 0.99 × 2, 0.98, 0.14, 0.13.", "The crystal has moments on Ru, which has no U, and in our tests on such compounds the gap in r²SCAN+U was typically a third of HSE06's."]}, "run_times": {"relaxation_and_ground_state": ["The learned potential PET-OMat, first guess at the structure, which DFT may not use (30 atoms): 13 s on 4 vCPUs (Intel Xeon).", "r²SCAN+U single point, 9 runs (30 atoms): from 27 s (36 k-points, light settings) to 44 s (36 k-points, spin-polarised, light settings) on 4 vCPUs (AMD EPYC), summing to 5.0 min.", "r²SCAN+U single point, 8 runs (spin-polarised): from 19 s (60 atoms, 16 k-points, light settings) to 71 s (60 atoms, 72 k-points) on 16 vCPUs (AMD EPYC), summing to 4.2 min.", "r²SCAN+U relaxation, 4 runs (spin-polarised): from 27 s (30 atoms, 36 k-points, 6 steps) to 84 s (60 atoms, 16 k-points, 7 steps) on 16 vCPUs (AMD EPYC), summing to 3.6 min.", "r²SCAN+U single point with band energies, 3 runs (60 atoms, spin-polarised): from 47 s (8 k-points, bands at 12 k-points) to 2.7 min (72 k-points, bands at 37 k-points) on 16 vCPUs (AMD EPYC), summing to 6.1 min.", "r²SCAN+U+SOC single point with band energies (60 atoms, 8 k-points, bands at 12 k-points): 12 min on 32 vCPUs (AMD EPYC).", "Together these used 10 vCPU-hours."]}}